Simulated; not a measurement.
{"title": "A matched pair for the selective deposition of Ru: Ru(tmm)(CO)₃, with Si(nPr)(OMe)₃ as the inhibitor, on Ru(0001) and on AlN", "precursor": "Ru(tmm)(CO)₃ [tricarbonyl(trimethylenemethane)ruthenium]", "inhibitor": "Si(nPr)(OMe)₃ [trimethoxy(propyl)silane]", "co-reactant": "H₂ [hydrogen]", "series": ["Selective deposition: Ru(tmm)(CO)₃ [tricarbonyl(trimethylenemethane)ruthenium], after each inhibitor, on two surfaces. The first is bare Ru(0001), and the second is AlN(0001), with NH₂ on three in four of the top Al atoms and NH₃ on the rest", "Selective deposition: Ru(tmm)(CO)₃ [tricarbonyl(trimethylenemethane)ruthenium], after Si(nPr)(OMe)₃ [trimethoxy(propyl)silane], on two surfaces. The first is bare Ru(0001), and the second is each member in turn"], "method": "Plane-wave PAW DFT, on periodic slabs. Learned potentials quenched any glass and proposed the poses and paths, and r²SCAN+rVV10 refined the lowest, so it gives the structures, bond lengths and charges. The other functionals' energies are single points on those structures, with hybrids only where the slab has a gap. A lower pose or path may exist, and only a few sorts of first reaction were searched. On a layer those were up to three sorts at what is left of the surface, and one attack on the inhibitor.", "known_errors": "Such calculations failed our test of whether they predict a measured selectivity. A kinetic rule, which we fixed beforehand, turned their energies into a call of growth on one surface, on the other, or with no selectivity. It was right for 22 of 50 published cases (44%), where always saying “no selectivity” is right for 25. Of the 25 selective cases it got 6 and had 3 backwards, and it called 9 of the other 25 selective. Where all the functionals agreed it was right for 19 of 38. On 24 further cases it got 11, as does that same guess. This tests the slabs, the energies and that rule together, and says nothing of any one energy's accuracy. The simpler comparisons of rates that are given here weren't tested themselves, and neither they nor the methods' agreement should be read as a forecast of whether or where a film grows. Each surface is one small, ideal patch, which is taken to stay as it is. A rate is that of the most reactive site that was found, however scarce, so a face with few such sites can seem as reactive as one with many. Steps, grain boundaries, dirt, later reactions, the precursor's decomposition in the gas and the growth of nuclei are left out, so a ratio of first steps' rates isn't a film's selectivity. This method's transition states missed our check against measurements: r²SCAN+rVV10 put 18 of 19, mostly of small molecules on silicon and metals, lower against the gas than experiments do, and was off by 0.38 eV on average (76% of their mean size, or 3.7 decades in a rate at 250 °C), and rev-vdW-DF2 by 0.30 eV (59%). A second check judged r²SCAN+rVV10's mean errors by pass marks that we fixed beforehand. Its measurements are mostly of small molecules, and its desorptions mostly of weakly bound ones, near 200 K. The 55 free-energy barriers to desorption from metals were 22% off, mostly too high, which passes, but is no better than guessing one value for all (rev-vdW-DF2 was 30% off, mostly too low, and misses). Without Au and Ag r²SCAN+rVV10's error is 32%, which would miss. The 31 on bare oxides and graphite were 18% off, which passes (rev-vdW-DF2 was 29% off, and misses). The 20 prefactors of desorption were 1.5 decades off, mostly too high, which only just passes, but is no better than guessing one value for all. The 16 free-energy barriers to a first reaction on metals were 26% off, mostly too low, which misses (rev-vdW-DF2 was 26% off, mostly too low, and misses). The 14 free-energy barriers to a layer's decomposition on metals were 51% off, mostly too high, which misses, and is no better than guessing one value for all (rev-vdW-DF2 was 50% off, and misses). The worst was four times too high, in a perfect layer that left its fragments no free site, and 3 more layers gave no value. The 10 chances that a precursor reacts at a collision were 4.2 decades off, too high in 8, which misses, and is no better than guessing one value for all (rev-vdW-DF2 was 4.0 decades off, too high in 8, and misses). About half of those references are our estimates from the dose that saturates a face, whereas the calculation is for its best site. The 12 chances that H₂ or CH₄ reacts at a collision with a metal were 1.6 decades off, too high in 12, which passes (rev-vdW-DF2 was 1.0 decades off, too high in 10, and passes). The 43 full layers' densities were 27% off, which misses. On metals the outcome was right for 42 of 43 molecules that react on heating, and 18 of 27 that leave whole, which misses. Another 5 of its slowest cases hadn't ended. No rate was checked for a precursor of Mo, Ru or Hf, on a native oxide, or for any precursor on a layer.", "definitions": "Energies are electronic ones, in eV, with no zero-point term. A binding energy, a top and a reaction energy count from the surface and the molecule apart, and are negative where they lie lower. A reaction's top is its highest saddle, or what stands in for one, and its products may lie higher still. Its barrier is that top above the whole molecule's bound state, as it's given. No barrier was searched between that state and the gas or a path's start, so the desorption barrier is taken as the binding's size. A reaction's values are those of the site where its path was followed, and its product may lie lower at another. A table of the fastest reaction's rates takes each method's own fastest at each temperature. But on a layer each reaction's way in from the gas was followed too, and gives the top where it's the harder step. A layer's loss counts from the intact layer, with any co-reactant apart. It's that of one of the better-held molecules, so a weaker one may go sooner, and the last ones later. A method that has no value for it is given r²SCAN+rVV10's in the fates. Those and the uptakes are a freshly dosed layer's, before any co-reactant. A star marks what is bound to the surface, and ·H a molecule or ligand that has taken up a hydrogen.", "rates": {"about": "Rates are by transition-state theory, from each named method's energies on r²SCAN+rVV10's structures, with a value for each temperature. The spread is the range of the methods' logarithms. rev-vdW-DF2 and optB88-vdW are close kin, so their agreement shows little. Gases are ideal, with their translation, rigid rotation, symmetry number and spin. Calculated vibrations are r²SCAN+rVV10's harmonic ones, of the whole molecule and of the surface's light atoms that it engages. A small imaginary one counts as real, and any under 50 cm⁻¹ is raised to that. Estimated vibrations come from a rule of ours, which turns a gas's rigid motions into soft vibrations and is fitted to calculated ones, so their prefactors are only typical ones. On 919 calculated states, most of them outside that fit, it misses the free energy's thermal part by 12% on average (about 13-fold in a rate at 280 °C), and by far more with bulky ligands, so it's shifted to match a like calculated state where there is one. For a bulky precursor that is bonded or reacting on an insulator's layer, that shift instead comes from fits of ours to how tightly its structure is held, made on about 4,000 calculated states. With each face left out in turn, they miss those states' thermal part by 5% on average (about threefold in a rate at 250 °C). They're less sure in the most crowded states, and at a top that is no saddle. On a conductor's layer the same fits are used, and are less sure, since they were made on insulators. They're corrected there by half of their mean miss on the clean face, for that precursor or else for others. Every site is taken to cover 0.2 nm², to match the calculated one, to ignore its neighbours and to trap each molecule that strikes it while it's empty. Desorption follows from that by detailed balance. “At once” marks a constant over kT/h, about 10¹³ s⁻¹, where this theory fails and no spread is given. A reaction's rate is how fast an unreacted site is converted for good, if that were its only reaction. A product can fall back until its by-product leaves, or until a further step uses it up, which is assumed to take a second. Only the time that a site spends unreacted is counted, so a rate can exceed that step's. A reaction with no barrier, whose product lies below the bound molecule, is taken straight from the gas, with no wait as that molecule, so its rate is an upper limit. A layer's group that leaves as a molecule counts as lost only once it's in the gas. An H atom that splits off an arriving molecule on a metal is assumed not to return. The rate includes the wait for a molecule, so it can't exceed the collisions, and methods that all reach that limit may still differ on the barrier. Tunnelling, other conformers and a weakly bound molecule's free gliding are left out, so the spread isn't the whole error. These are single steps on an ideal face, and not rates of growth.", "celsius": [150, 250, 350], "pressures_Pa": {"precursor": 10, "inhibitor": 100, "co-reactant": 100}}, "surfaces": {"Ru(0001)": {"is": "bare Ru(0001)", "work_function_eV": {"r²SCAN+rVV10": 5.15}}, "AlN": {"is": "AlN(0001), with NH₂ on three in four of the top Al atoms and NH₃ on the rest", "note": "The slab is undoped, so the field of the crystal's spontaneous polarisation isn't screened by carriers. Its lowest empty level lies at its back, which narrows its gap and can take an adsorbate's electron.", "slab's_band_edges_from_the_vacuum_eV": {"r²SCAN+rVV10": {"highest_filled": -5.23, "lowest_empty": -2.34}, "HSE06-D3(BJ)": {"highest_filled": -5.87, "lowest_empty": -2.4}}}}, "precursor_on_the_clean_surfaces": {"Ru(0001)": {"cell": "1.01 nm², 64 atoms before the gas, 3×3 k-points and 540 eV", "doubts": ["Some of these results are doubtful; see the notes after them."], "whole_molecule": {"held_by": "10 bonds between its C and the face's Ru, 3 bonds between its Ru and the face's Ru and 1 bond between its O and the face's Ru", "shortest_distances_Å": {"its C to the face's Ru": 2.0, "its Ru to the face's Ru": 2.66, "its O to the face's Ru": 2.19}, "its_most_stretched_bond": "Ru–C, by 61%", "bader_charge_of_the_bound_molecule_e": -1.39, "binding_energy_eV": {"r²SCAN+rVV10": -4.17, "rev-vdW-DF2": -3.54, "optB88-vdW": -3.2, "spread": "0.97 eV (23%)"}, "vibrations": "calculated", "desorption": {"log10_prefactor_per_second_at_250_C": 18.9, "log10_rate_constant_per_second": {"r²SCAN+rVV10": [-32.3, -22.5, -15.8], "rev-vdW-DF2": [-24.7, -16.3, -10.7], "optB88-vdW": [-20.7, -13.1, -8.0], "spread": [11.6, 9.4, 7.8]}}}, "fastest_reaction_by_r²SCAN+rVV10_at_250_C": {"equation": "Ru(tmm)(CO)₃ → C₇H₅O₃Ru* + H*, by C–H scission", "doubts": ["Its top is the highest structure on the lowest way through all that DFT's search calculated, and may be no true saddle.", "Some of these results are doubtful; see the notes after them."], "sort": "scission of one of its C–H bonds", "lengths_at_its_top_Å": {"C–H, parting": 1.57}, "bader_charge_of_the_gas's_atoms_at_its_end_e": -1.74, "barrier_eV": {"r²SCAN+rVV10": 0.26, "rev-vdW-DF2": 0.26, "optB88-vdW": 0.31, "spread": "0.05 eV (19%)"}, "reaction_energy_eV": {"r²SCAN+rVV10": -4.55, "rev-vdW-DF2": -3.88, "optB88-vdW": -3.49, "spread": "1.06 eV (23%)"}, "vibrations": "calculated", "log10_prefactor_per_second_at_250_C": 13.1, "notes_on_the_results": {"doubts": ["An approximate top stands in for its transition state, so its rate is rough."]}}, "log10_rate_of_the_fastest_reaction_per_site_per_second": {"r²SCAN+rVV10": [4.2, 4.2, 4.1], "rev-vdW-DF2": [4.2, 4.2, 4.1], "optB88-vdW": [4.2, 4.2, 4.1], "spread": [0.0, 0.0, 0.0]}, "other_reactions": [{"equation": "Ru(tmm)(CO)₃ → Ru(tmm)(CO)₂* + CO*", "doubts": ["Some of these results are doubtful; see the notes after them."], "r²SCAN+rVV10": {"reaction_energy_eV": -4.26}, "notes_on_the_results": {"doubts": ["At 250 °C its product mostly falls back.", "Its top has no imaginary vibration among the atoms that were moved, so it's very flat, or needs more of the face to move.", "Its reaction energy is that of a lower form of the product, to which no way was calculated."]}}], "notes_on_the_results": {"doubts": ["The bound molecule has a bond far longer than in the gas (Ru–C, by 61%), so it's only loosely called whole. Its binding, and the barriers that count from it, are those of a molecule that has already opened or partly come apart."]}}, "AlN": {"cell": "1.00 nm², 144 atoms before the gas, 1×1 k-points and 540 eV", "whole_molecule": {"held_by": "no bond or hydrogen bond, going by distances", "shortest_distances_Å": {"its O to the face's H": 2.48}, "bader_charge_of_the_bound_molecule_e": -0.02, "binding_energy_eV": {"r²SCAN+rVV10": -0.53, "rev-vdW-DF2": -0.44, "optB88-vdW": -0.63, "HSE06-D3(BJ)": -0.54, "ωB97M-V": -0.55, "spread": "0.19 eV (36%)"}, "vibrations": "calculated", "desorption": {"log10_prefactor_per_second_at_250_C": 16.9, "log10_rate_constant_per_second": {"r²SCAN+rVV10": [11.9, 12.9, "at once"], "rev-vdW-DF2": ["at once", "at once", "at once"], "optB88-vdW": [10.7, 11.9, 12.7], "HSE06-D3(BJ)": [11.8, 12.8, "at once"], "ωB97M-V": [11.6, 12.7, "at once"]}}}, "fastest_reaction_by_r²SCAN+rVV10_at_250_C": {"equation": "Ru(tmm)(CO)₃ → Ru(tmm)(CO)₂* + CO", "doubts": ["Some of these results are doubtful; see the notes after them."], "sort": "loss of its CO to the gas", "lengths_at_its_top_Å": {"Ru–C, parting": 2.12, "Ru–N, forming": 3.34}, "barrier_eV": {"r²SCAN+rVV10": 1.81, "rev-vdW-DF2": 1.77, "optB88-vdW": 1.66, "HSE06-D3(BJ)": 1.92, "ωB97M-V": 2.05, "spread": "0.39 eV (22%)"}, "reaction_energy_with_the_by_product_in_the_gas_eV": {"r²SCAN+rVV10": 0.76, "rev-vdW-DF2": 0.86, "optB88-vdW": 0.62, "HSE06-D3(BJ)": 0.68, "ωB97M-V": 0.45, "spread": "0.41 eV (54%)"}, "desorption_barrier_of_the_by_product_eV": {"r²SCAN+rVV10": 0.17, "rev-vdW-DF2": 0.16, "optB88-vdW": 0.23, "HSE06-D3(BJ)": 0.19, "ωB97M-V": 0.18, "spread": "0.07 eV (41%)"}, "vibrations": "calculated", "log10_prefactor_per_second_at_250_C": 13.2, "notes_on_the_results": {"doubts": ["Its saddle is very loose, or another motion's."]}}, "log10_rate_of_the_fastest_reaction_per_site_per_second": {"r²SCAN+rVV10": [-15.6, -12.6, -10.5], "rev-vdW-DF2": [-16.2, -13.1, -10.9], "optB88-vdW": [-12.6, -10.2, -8.5], "HSE06-D3(BJ)": [-16.8, -13.6, -11.3], "ωB97M-V": [-18.2, -14.7, -12.3], "spread": [5.6, 4.5, 3.8]}, "other_reactions": [{"equation": "N–H* + Ru(tmm)(CO)₃ → N–Ru(CO)₃(tmm·H)*", "doubts": ["Some of these results are doubtful; see the notes after them."], "r²SCAN+rVV10": {"reaction_energy_eV": 0.75}, "notes_on_the_results": {"doubts": ["At 250 °C its product mostly falls back.", "Another proposed path, which might be lower, came to nothing in DFT.", "A path with a saddle 0.27 eV lower was passed over, for its poorer product or its other stages.", "Its reaction energy is that of a lower form of the product, to which no way was calculated."]}}]}}, "inhibitor_on_the_clean_surfaces": {"Ru(0001)": {"cell": "1.01 nm², 64 atoms before the gas, 3×3 k-points and 540 eV", "whole_molecule": {"held_by": "2 bonds between its O and the face's Ru", "shortest_distances_Å": {"its O to the face's Ru": 2.26}, "bader_charge_of_the_bound_molecule_e": -0.05, "binding_energy_eV": {"r²SCAN+rVV10": -1.86, "rev-vdW-DF2": -1.43, "optB88-vdW": -1.58, "spread": "0.43 eV (23%)"}, "vibrations": "calculated", "desorption": {"log10_prefactor_per_second_at_250_C": 20.2, "log10_rate_constant_per_second": {"r²SCAN+rVV10": [-1.2, 2.9, 5.6], "rev-vdW-DF2": [3.9, 7.0, 9.1], "optB88-vdW": [2.1, 5.6, 7.9], "spread": [5.1, 4.1, 3.5]}}}, "fastest_reaction_by_r²SCAN+rVV10_at_250_C": {"equation": "Si(nPr)(OMe)₃ → C₆H₁₅O₃Si* + H*, by C–H scission", "doubts": ["Some of these results are doubtful; see the notes after them."], "sort": "scission of one of its C–H bonds", "lengths_at_its_top_Å": {"C–H, parting": 1.5}, "bader_charge_of_the_gas's_atoms_at_its_end_e": -0.64, "barrier_eV": {"r²SCAN+rVV10": 0.45, "rev-vdW-DF2": 0.5, "optB88-vdW": 0.65, "spread": "0.20 eV (44%)"}, "top_eV": {"r²SCAN+rVV10": -1.41, "rev-vdW-DF2": -0.93, "optB88-vdW": -0.93, "spread": "0.48 eV (34%)"}, "reaction_energy_eV": {"r²SCAN+rVV10": -2.33, "rev-vdW-DF2": -1.81, "optB88-vdW": -1.79, "spread": "0.54 eV (23%)"}, "vibrations": "calculated and estimated", "log10_prefactor_per_second_at_250_C": 11.0, "notes_on_the_results": {"doubts": ["By r²SCAN+rVV10 at 250 °C its H could return within a second, so its rate holds only if that H is carried off.", "Its reaction energy is that of a lower form of the product, to which no way was calculated."]}}, "log10_rate_of_the_fastest_reaction_per_site_per_second": {"r²SCAN+rVV10": [5.3, 5.3, 5.2], "rev-vdW-DF2": [5.3, 5.1, 4.0], "optB88-vdW": [4.6, 5.0, 4.0], "spread": [0.7, 0.3, 1.2]}, "other_reactions": [{"equation": "Si(nPr)(OMe)₃ → Si(nPr)(OMe)₂* + OMe*", "doubts": ["Some of these results are doubtful; see the notes after them."], "r²SCAN+rVV10": {"reaction_energy_eV": -2.34}, "notes_on_the_results": {"doubts": ["At 250 °C its product mostly falls back.", "Its reaction energy is that of a lower form of the product, to which no way was calculated."]}}]}, "AlN": {"cell": "1.00 nm², 144 atoms before the gas, 1×1 k-points and 540 eV", "whole_molecule": {"held_by": "no bond or hydrogen bond, going by distances", "shortest_distances_Å": {"its O to the face's H": 2.36}, "bader_charge_of_the_bound_molecule_e": -0.02, "binding_energy_eV": {"r²SCAN+rVV10": -0.82, "rev-vdW-DF2": -0.72, "optB88-vdW": -0.99, "HSE06-D3(BJ)": -0.8, "ωB97M-V": -0.91, "spread": "0.27 eV (33%)"}, "vibrations": "calculated", "desorption": {"log10_prefactor_per_second_at_250_C": 18.2, "log10_rate_constant_per_second": {"r²SCAN+rVV10": [9.6, 11.3, 12.4], "rev-vdW-DF2": [10.8, 12.2, "at once"], "optB88-vdW": [7.6, 9.6, 11.0], "HSE06-D3(BJ)": [9.8, 11.5, 12.5], "ωB97M-V": [8.6, 10.4, 11.7], "spread": [3.2, 2.6, null]}}}, "fastest_reaction_by_r²SCAN+rVV10_at_250_C": {"equation": "N–H* + Si(nPr)(OMe)₃ → N–Si(nPr)(OMe)₂* + MeOH", "doubts": ["Some of these results are doubtful; see the notes after them."], "sort": "exchange of its OMe with the face's N–H", "lengths_at_its_top_Å": {"N–H, parting": 1.02, "Si–O, parting": 1.68, "H–O, forming": 1.99, "Si–N, forming": 2.38}, "barrier_eV": {"r²SCAN+rVV10": 2.04, "rev-vdW-DF2": 2.01, "optB88-vdW": 2.07, "HSE06-D3(BJ)": 2.1, "ωB97M-V": 2.13, "spread": "0.12 eV (6%)"}, "top_eV": {"r²SCAN+rVV10": 1.21, "rev-vdW-DF2": 1.29, "optB88-vdW": 1.07, "HSE06-D3(BJ)": 1.29, "ωB97M-V": 1.22, "spread": "0.22 eV (18%)"}, "reaction_energy_with_the_by_product_in_the_gas_eV": {"r²SCAN+rVV10": 0.71, "rev-vdW-DF2": 0.78, "optB88-vdW": 0.63, "HSE06-D3(BJ)": 0.6, "ωB97M-V": 0.61, "spread": "0.18 eV (25%)"}, "the_same_with_the_product_settled_to_a_lower_form_which_the_rates_do_not_use_eV": {"r²SCAN+rVV10": 0.5, "rev-vdW-DF2": 0.55, "optB88-vdW": 0.39, "HSE06-D3(BJ)": 0.37, "ωB97M-V": 0.38, "spread": "0.18 eV (36%)"}, "desorption_barrier_of_the_by_product_eV": {"r²SCAN+rVV10": 0.47, "rev-vdW-DF2": 0.37, "optB88-vdW": 0.48, "HSE06-D3(BJ)": 0.37, "ωB97M-V": 0.45, "spread": "0.11 eV (23%)"}, "vibrations": "calculated", "log10_prefactor_per_second_at_250_C": 9.0, "notes_on_the_results": {"doubts": ["An approximate top stands in for its transition state, so its rate is rough.", "Its saddle is DFT's version of a proposed path's top, and wasn't joined to the reactants and the product, so a higher one may lie on the way."]}}, "log10_rate_of_the_fastest_reaction_per_site_per_second": {"r²SCAN+rVV10": [-19.3, -16.4, -14.5], "rev-vdW-DF2": [-20.2, -17.2, -15.1], "optB88-vdW": [-17.6, -15.1, -13.3], "HSE06-D3(BJ)": [-20.3, -17.2, -15.1], "ωB97M-V": [-19.4, -16.5, -14.5], "spread": [2.7, 2.1, 1.8]}}}, "inhibitor_layers": {"Ru(0001)": {"form": "a layer of SiC₆H₁₅O₃ from Si(nPr)(OMe)₃, held by C–Ru and O–Ru bonds (Si(nPr)(OMe)₃ → SiC₆H₁₅O₃* + ½ H₂)", "molecules_in_the_cell": 3, "molecules_per_nm2": 1.9, "height_Å": 6.3, "bonds_to_the_face": {"C–Ru": {"for_each_molecule": 1.0, "mean_Å": 2.18}, "O–Ru": {"for_each_molecule": 2.0, "mean_Å": 2.29}}, "share_of_the_face_hidden_from_above": 0.91, "widest_opening_from_above_Å": 1.5, "widest_opening_with_one_missing_Å": 5.5, "energy_of_adding_the_first_eV": {"r²SCAN+rVV10": -1.76, "rev-vdW-DF2": -1.34, "optB88-vdW": -1.39, "spread": "0.42 eV (24%)"}, "loss_by_heat": {"equation": "C₆H₁₅O₃Si* → C₆H₁₄O₃Si + H*", "doubts": ["Some of these results are doubtful; see the notes after them."], "top_eV": {"r²SCAN+rVV10": 0.68, "rev-vdW-DF2": 0.66, "optB88-vdW": 0.75, "spread": "0.09 eV (13%)"}, "note": "In r²SCAN+rVV10 its top is crossed far faster than this, and the rate is set by the escape of what leaves.", "reaction_energy_with_the_by_product_adsorbed_eV": {"r²SCAN+rVV10": -0.1, "rev-vdW-DF2": -0.06, "optB88-vdW": 0.03, "spread": "0.13 eV (130%)"}, "reaction_energy_with_the_by_product_in_the_gas_eV": {"r²SCAN+rVV10": 2.07, "rev-vdW-DF2": 1.68, "optB88-vdW": 1.92, "spread": "0.39 eV (19%)"}, "vibrations": "calculated", "log10_rate_per_molecule_per_second": {"r²SCAN+rVV10": [-3.8, 1.1, 4.4], "rev-vdW-DF2": [1.3, 5.2, 7.8], "optB88-vdW": [-0.5, 3.7, 6.5], "spread": [5.1, 4.1, 3.4]}, "notes_on_the_results": {"doubts": ["The layer is crowded, in that its weakest molecule gains 0.7 eV less than a lone one in r²SCAN+rVV10. Any one molecule's loss can relieve that, so a fast loss may only thin the layer.", "Its molecules also rest on the face by a fully bonded N, O or S. Scissions at that atom weren't searched, so the layer may go far sooner than this."]}}}, "AlN": {"no_layer": "No layer was built, since by r²SCAN+rVV10 the whole molecule leaves within a second even at 100 °C, and no reaction that was found would leave a lasting product within an hour at 1 kPa and up to 400 °C."}}, "precursor_on_a_full_layer": {"Ru(0001)": {"note": "These take the layer as given, though r²SCAN+rVV10 doesn't show it to stay at 250 or 350 °C.", "cell": "1.57 nm², with 175 atoms in the slab and its layer, 2×2 k-points and a cutoff of 540 eV", "whole_molecule": {"held_by": "no bond or hydrogen bond, going by distances", "shortest_distances_Å": {"its O to an inhibitor's H": 2.47}, "height_of_its_Ru_above_the_undisturbed_layer's_highest_heavy_atom_Å": 1.6, "bader_charge_of_the_bound_molecule_e": -0.02, "binding_energy_eV": {"r²SCAN+rVV10": -0.55, "rev-vdW-DF2": -0.41, "optB88-vdW": -0.65, "spread": "0.24 eV (44%)"}, "vibrations": "estimated", "desorption": {"log10_rate_constant_per_second": {"r²SCAN+rVV10": [12.3, "at once", "at once"], "rev-vdW-DF2": ["at once", "at once", "at once"], "optB88-vdW": [11.1, 12.4, "at once"]}}}, "fastest_reaction_by_r²SCAN+rVV10_at_250_C": {"equation": "Ru(tmm)(CO)₃ → C₇H₅O₃Ru* + H*, by C–H scission", "doubts": ["Some of these results are doubtful; see the notes after them."], "sort": "scission of one of its C–H bonds", "lengths_at_its_top_Å": {"C–H, parting": 1.68}, "barrier_eV": {"r²SCAN+rVV10": 0.69, "rev-vdW-DF2": 0.84, "optB88-vdW": 0.92, "spread": "0.23 eV (33%)"}, "top_eV": {"r²SCAN+rVV10": 0.14, "rev-vdW-DF2": 0.43, "optB88-vdW": 0.27, "spread": "0.29 eV (207%)"}, "reaction_energy_eV": {"r²SCAN+rVV10": -0.56, "rev-vdW-DF2": -0.14, "optB88-vdW": -0.25, "spread": "0.42 eV (75%)"}, "vibrations": "estimated", "log10_prefactor_per_second_at_250_C": 11.7, "notes_on_the_results": {"doubts": ["By r²SCAN+rVV10 at 250 °C its H could return within a second, so its rate holds only if that H is carried off.", "Its saddle wasn't followed down to the reactants and the products.", "The search moved inhibitors by up to 2.9 Å across the face, and the energies include that. No barrier to those moves was calculated, so the layer may block more than this shows."]}}, "log10_rate_of_the_fastest_reaction_per_site_per_second": {"r²SCAN+rVV10": [-2.0, -2.0, -2.0], "rev-vdW-DF2": [-5.4, -4.8, -4.3], "optB88-vdW": [-3.6, -3.3, -3.0], "spread": [3.4, 2.8, 2.3]}, "other_reactions": [{"equation": "[C₆H₁₅O₃Si]* + Ru(tmm)(CO)₃ → [C₆H₁₅O₃Si]Ru(tmm)(CO)₂* + CO, where the inhibitor's group is in square brackets", "doubts": ["Some of these results are doubtful; see the notes after them."], "r²SCAN+rVV10": {"top_eV": 1.41, "reaction_energy_with_the_by_product_in_the_gas_eV": 1.16}, "notes_on_the_results": {"doubts": ["Its saddle wasn't followed down to the reactants and the products."]}}]}}, "precursor_on_a_layer_with_one_molecule_missing": {"Ru(0001)": {"note": "These take the layer as given, though r²SCAN+rVV10 doesn't show it to stay at 250 or 350 °C.", "cell": "1.57 nm², with 150 atoms in the slab and its layer, 2×2 k-points and a cutoff of 540 eV", "not_searched": ["No further reaction was searched, since in the learned potential the precursor reacts freely with the face itself."], "whole_molecule": {"held_by": "bonding of its C to the face's Ru", "shortest_distances_Å": {"its C to the face's Ru": 2.32}, "height_of_its_Ru_above_the_undisturbed_layer's_highest_heavy_atom_Å": -1.1, "bader_charge_of_the_bound_molecule_e": -0.32, "binding_energy_eV": {"r²SCAN+rVV10": -1.09, "rev-vdW-DF2": -0.81, "optB88-vdW": -0.91, "spread": "0.28 eV (26%)"}, "vibrations": "estimated", "desorption": {"log10_prefactor_per_second_at_250_C": 17.6, "log10_rate_constant_per_second": {"r²SCAN+rVV10": [4.9, 7.3, 9.0], "rev-vdW-DF2": [8.1, 10.0, 11.2], "optB88-vdW": [6.9, 9.0, 10.4], "spread": [3.2, 2.7, 2.2]}}}, "fastest_reaction_by_r²SCAN+rVV10_at_250_C": {"equation": "Ru(tmm)(CO)₃ → Ru(tmm)(CO)₂* + CO*", "doubts": ["Some of these results are doubtful; see the notes after them."], "sort": "scission of its Ru–CO bond", "lengths_at_its_top_Å": {"Ru–C, parting": 2.12}, "barrier_eV": "Its top lies below the bound state that is given.", "top_eV": {"r²SCAN+rVV10": -4.03, "rev-vdW-DF2": -3.37, "optB88-vdW": -3.31, "spread": "0.72 eV (18%)"}, "reaction_energy_eV": {"r²SCAN+rVV10": -4.15, "rev-vdW-DF2": -3.49, "optB88-vdW": -3.43, "spread": "0.72 eV (17%)"}, "vibrations": "estimated", "notes_on_the_results": {"doubts": ["Other bonds changed too, or an inhibitor was pushed up, and the energies include that."]}}, "log10_rate_of_the_fastest_reaction_per_site_per_second": {"r²SCAN+rVV10": [4.2, 4.2, 4.1], "rev-vdW-DF2": [4.2, 4.2, 4.1], "optB88-vdW": [4.2, 4.2, 4.1], "spread": [0.0, 0.0, 0.0]}, "other_reactions": [{"equation": "Ru(tmm)(CO)₃ → its products* (Ru–C parted)", "doubts": ["Some of these results are doubtful; see the notes after them."], "r²SCAN+rVV10": {"reaction_energy_eV": -4.3}, "notes_on_the_results": {"doubts": ["No barrier was found.", "That nothing hinders its way from the gas is the learned potential's finding alone."]}}]}}, "comparison": {"about": "These are calculated steps on ideal slabs, and no forecast of whether or where a film grows, even where the methods agree. A rule that we built on such steps called 22 of 50 published cases of selective deposition rightly (44%), where always saying “no selectivity” gets 25. What follows comes from the same states as the rates above. The precursor's uptake is how often an empty site gains it for at least a second. Where the bound molecule stays that long, every collision is assumed to count, less any that a calculated saddle before that state turns back. Otherwise it's the collisions times the chance of its likeliest reaction that leaves its central atom there. It has a range where a product can fall back or carry that atom off, or where the whole molecule, if it ignored its neighbours, would fill most sites but leaves within a second, as the further step that uses that state up takes a second or no time. Where r²SCAN+rVV10 has a by-product leave within that second, its calculated exit is the further step, and gives no range. By our own criterion the inhibitor stays where a lone molecule takes the layer's form within 100 s at 100 Pa, and then can't return to the gas within a second. A form that loses an H to a metal, or an acidic one to a bare metallic nitride's N or a metal's adsorbed O (whose hop to the metal is assumed), stays instead unless it's over 0.2 eV uphill in free energy, with that H adsorbed or gone as H₂ at 0.1 Pa, and always where we lack the H's energy. The layer is then taken to be complete, unless heat removes one of its molecules, or takes one over the top of a scission on a metal (other than a β hydrogen's), within a second, which may only thin it, and the precursor then has no rate. Nor has it where a form that wouldn't last crosses such a top, or loses one of two fragments other than H, sooner than it returns to the gas. Otherwise, where no form stays the surface is taken to be clean, though a few molecules may still break there, and where only another form does, whose layer wasn't calculated, the precursor has no rate. A layer is full by our own cut-off on what a further molecule gains, and a missing molecule's site is as it was before the inhibitor came. Further bonds, cross-links and reactions of a molecule's leftover ligands are left out, and only a few sorts of loss were searched. A form that has given off a by-product is assumed not to return, though on a hydroxylated oxide it might, by taking a neighbouring OH's proton.", "the_inhibitor's_fate": {"Ru(0001)": {"note": "These leave out a possible way of decomposing, which wasn't searched.", "r²SCAN+rVV10": ["stays but loses a further H", "thins or decomposes", "thins or decomposes"], "rev-vdW-DF2": ["thins or decomposes", "thins or decomposes", "thins or decomposes"], "optB88-vdW": ["stays but loses a further H", "thins or decomposes", "thins or decomposes"]}, "AlN": {"r²SCAN+rVV10": ["reacts too slowly to stay", "reacts too slowly to stay", "reacts too slowly to stay"], "rev-vdW-DF2": ["reacts too slowly to stay", "reacts too slowly to stay", "reacts too slowly to stay"], "optB88-vdW": ["reacts too slowly to stay", "reacts too slowly to stay", "reacts too slowly to stay"], "HSE06-D3(BJ)": ["reacts too slowly to stay", "reacts too slowly to stay", "reacts too slowly to stay"], "ωB97M-V": ["reacts too slowly to stay", "reacts too slowly to stay", "reacts too slowly to stay"]}}, "log10_of_the_precursor's_uptake_on_Ru(0001)_over_that_on_AlN": {"without the inhibitor": {"r²SCAN+rVV10": [19.8, 16.8, 14.6], "rev-vdW-DF2": [20.4, 17.3, 15.1], "optB88-vdW": [16.9, 14.4, 12.6], "spread": [3.5, 2.9, 2.5]}}, "at_250_C": {"the inhibitor": "By r²SCAN+rVV10, on Ru(0001) the inhibitor thins or decomposes, and on AlN it reacts too slowly to stay. On Ru(0001) heat removes a better-held molecule of the layer in about 10^-1 s (C₆H₁₅O₃Si* → C₆H₁₄O₃Si + H*, +2.1 eV), which may only thin it, as it's crowded. What that leaves can differ from the calculated gap.", "without the inhibitor": "By r²SCAN+rVV10, on Ru(0001) the precursor binds by 4.2 eV and stays, and is assumed to be taken up at every collision, which is an upper limit, as any barrier on its way in is left out. On Ru(0001) its bound state already has a bond far longer than in the gas, and so is partly reacted. On AlN the precursor is taken up by reacting (Ru(tmm)(CO)₃ → Ru(tmm)(CO)₂* + CO), at under 10^-10 s⁻¹. On AlN that reaction may have an easier way than the one that is given, so the rate may be too low. Its calculated uptake is at least tenfold faster on Ru(0001) by all 3 methods."}}, "run_times": {"about": "Measured hours of all the calculations that this pair draws on, most of which other records share. A card is a GPU.", "programs": ["dft", "dft", "PET-MAD-S 1.6.0", "simple-dftd3 1.7"], "r²SCAN+rVV10": {"core_hours": 2097.18, "card_hours": 2.08}, "rev-vdW-DF2": {"core_hours": 251.15}, "optB88-vdW": {"core_hours": 297.6}, "HSE06-D3(BJ)": {"core_hours": 9.88, "card_hours": 0.1}, "ωB97M-V": {"core_hours": 26.3, "card_hours": 0.17}, "searches, and other runs": {"core_hours": 533.46, "card_hours": 0.29}}}